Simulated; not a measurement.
{"formula": "RbBa3SbO6", "space_group": "R-3c", "property": "Mössbauer parameters", "of": {"nucleus": "121Sb"}, "method": {"name": "r²SCAN", "program": "dft", "known_error": "In our tests its isomer shifts missed 16 measured ones by 0.5 mm/s on average, and its quadrupole couplings missed 83 measured ones of various elements, three of them Sb's, by 10% in the median."}, "notes": ["The parameters are for atoms at rest. Velocities are for the γ ray of 37.13 keV. The coupling is eQVzz, for the ground level's tabulated quadrupole moment Q of −543 mb (Stone, IAEA, INDC(NDS)-0833, 2021).", "The isomer shift is against InSb, from the density at the nucleus by a straight line that is fitted to the measured shifts of 16 sites. In our tests that line put InSb itself at +0.47 mm/s, and not at zero. How well it ranks similar crystals hasn't been tested.", "Spin–orbit coupling is left out, which can move the gradients at and beside Sb. In our tests it moved some heavy elements' by next to nothing, and Bi's in Bi₂Se₃ by over half.", "The remaining notes are on the crystal's structure and ground state.", "The gap in r²SCAN is typically 20 to 30% too narrow, by our tests."], "values": {"sites": {"Sb": {"isomer_shift_mm_per_s": 7.14, "quadrupole_coupling_mm_per_s": -0.25, "Vzz_1e21_V_per_m2": 0.57, "asymmetry": 0, "Vzz_axis": "along c"}}}, "structure": {"cell": {"a": 10.171, "c": 13.217}, "sites": [["Rb", "6a", 0, 0, 0.25], ["Ba", "18e", 0.3572, 0, 0.25], ["Sb", "6b", 0, 0, 0], ["O", "36f", 0.0197, 0.1745, 0.4134]], "relaxed_in": "r²SCAN", "starting_structure": "a guess, made by putting other elements into another crystal's structure, and relaxing or resizing it with learned potentials"}, "ground_state": {"method": "r²SCAN", "program": "dft", "energy_above_hull_meV_per_atom": 0, "magnetic_order": "none"}, "notes_on_the_results": {"notes": ["By Löwdin's projections, Sb's valence shell holds 1.00 s and 1.86 p electrons, of which the p orbital along the axis of Vzz holds 0.63 electrons, and the two across it 0.61 each on average. These counts move charge from anions to cations, so they compare only between sites with like neighbours, and to about 0.03 electron. In our tests an imbalance of under 0.2 electron followed the gradient poorly. In a few test crystals an s electron was worth about −19 mm/s of shift, and a p electron +1."]}, "run_times": {"this_property": ["r²SCAN single point with electric field gradients (22 atoms, 108 k-points): 22 s on 4 vCPUs (Intel Xeon).", "r²SCAN single point (22 atoms, 108 k-points): 36 s on 4 vCPUs (Intel Xeon).", "Together these used 3.9 vCPU-minutes."]}}